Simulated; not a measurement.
{"formula": "MnFe6Ga", "space_group": "P-6m2", "property": "magnetic ground state among collinear orders", "method": {"name": "r²SCAN", "program": "dft", "known_error": "On metals of V to Ni other than oxides and halides in our tests, it told rightly whether a magnet has a net moment or is an antiferromagnet in 82 of 96, made strong magnets' net moments 14% too large on average, and gave moments to 13 of 22 that have no magnetic order. Its competing phases and elements may have used one too. Put on one zero, their energies agreed within 0.13 meV per atom in nine of ten, but about one magnetic run in fifty ended in another state."}, "notes": ["The moments are spins alone, and a site's is that within a sphere whose radius is about 0.4 of its atom's shortest bond.", "A label such as Fe1 counts that element's sites, in the structure's order.", "Moments that are too large can reverse the polarisation's sign, as they do in iron.", "r²SCAN puts the magnetic metals Cr, Fe and Co too low in energy beside many of their compounds, so one that has been made can seem unstable, most of all where that element is among its competing phases.", "In our tests r²SCAN made most magnetic metals' net moments too large, a few by over half. A weak moment can be several times too large, and even a large one may not be real."], "caution": "Some of these results are doubtful; see the notes after them.", "values": {"magnetic_order": "ferrimagnetic", "kind_of_order_is_decided_in_this_method": true, "net_moment_μB_per_formula_unit": 10.16, "magnetisation_T": 1.22, "site_moments_μB": {"Mn": -3.91, "Fe1": 2.5, "Fe2": 2.49, "Ga": -0.16}, "spin_polarisation_at_fermi_level_percent": -50, "list_of_orders": [{"order": "the ground state's order (spins opposed in none of the Fe2–Fe2 pairs at 2.51 Å, none of the Fe1–Fe2 pairs at 2.57 Å and all of the Fe1–Mn pairs at 2.63 Å)", "energy_meV_per_magnetic_atom": -15.8}, {"order": "parallel spins", "energy_meV_per_magnetic_atom": 0}, {"order": "spins opposed in none of the Fe2–Fe2 pairs at 2.51 Å, none of the Fe1–Fe2 pairs at 2.57 Å and 1/3 of the Fe1–Mn pairs at 2.63 Å", "energy_meV_per_magnetic_atom": 30}]}, "structure": {"cell": {"a": 5.169, "c": 4.194}, "sites": [["Mn", "1a", 0, 0, 0], ["Fe", "3j", 0.5074, 0.4926, 0], ["Fe", "3k", 0.8249, 0.1751, 0.5], ["Ga", "1d", "1/3", "2/3", 0.5]], "relaxed_in": "r²SCAN", "starting_structure": "a calculated one from the Alexandria database"}, "ground_state": {"method": "r²SCAN", "program": "dft", "energy_above_hull_meV_per_atom": 118}, "notes_on_the_results": {"notes": ["By their coarse meshes of k-points, the list's energies can be several meV off.", "The polarisation is averaged over about 0.1 eV, and is negative since it favours the minority spin.", "Spins are parallel out to 2.53 Å, and opposed in all of the Fe1–Mn pairs at 2.59 Å and in all of the Fe2–Mn pairs at 2.62 Å.", "This is the lowest state found from 24 collinear starts. The list's distances and energies, per Mn or Fe atom, are from rougher runs with fewer k-points, on the structure relaxed from parallel spins. With the two compared states relaxed and with the full k-points, this state lies 30 meV per Mn or Fe atom below parallel spins. The list leaves out further states, from +117 up."]}}